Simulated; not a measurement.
{"formula": "PdSeO3", "space_group": "P2_1/m", "property": "large polarons", "method": {"name": "r²SCAN+rVV10, by Fröhlich's model and Feynman's solution of it, from the band masses, the Born charges and the vibrations at Γ, with the response to a field in r²SCAN", "program": "dft", "known_error": "In our tests on six simple semiconductors and halides, the electrons' coupling lay within 20% of the value that follows from measurements in five (listed by Devreese, arXiv:cond-mat/0004497) and was half of it in CuCl (whose measured phonon we took from memory), and holes, edges of d or f bands and compounds of Pb, Bi or Po weren't tested."}, "notes": ["Spin–orbit coupling is left out. Where an edge is made of the levels of Se, other than s levels, it can change that carrier's mass severalfold, and the other values change with the mass.", "Masses are in electron masses, at the polar phonons' energy from each band edge, and α is the Fröhlich coupling. The model leaves out short-range forces, which can trap a carrier whatever its α.", "Here k is in the reciprocal vectors of the cell that is given.", "The remaining notes are on the crystal's structure and ground state.", "In our tests on compounds of Rh, Ir, Pd, Pt or Au with oxygen or a halogen, the gap in r²SCAN+rVV10 was typically 30 to 50% narrower than HSE06's, which may itself be too wide."], "caution": "Some of these results are doubtful; see the notes after them.", "structure": {"cell": {"a": 3.87, "b": 6.385, "c": 6.112, "beta": 96.4}, "sites": [["Pd", "2a", 0, 0, 0], ["Se", "2e", 0.4376, 0.25, 0.6696], ["O", "2e", 0.2926, 0.25, 0.9411], ["O", "4f", 0.2966, 0.5395, 0.2901]], "relaxed_in": "r²SCAN+rVV10", "starting_structure": "a measured one from the Crystallography Open Database"}, "values": {"electron_frohlich_coupling": 1.53, "electron_polaron_binding_meV": 93, "electron_polaron_mass_m_e": 3.4, "hole_frohlich_coupling": 1.44, "hole_polaron_binding_meV": 88, "hole_polaron_mass_m_e": 2.9, "mean_longitudinal_polar_phonon_meV": 60}, "ground_state": {"method": "r²SCAN+rVV10", "program": "dft", "energy_above_hull_meV_per_atom": 5, "magnetic_order": "none"}, "notes_on_the_results": {"notes": ["ε∞ is 4.82 and ε₀ is 6.62, and 1/ε∞ − 1/ε₀, as a mean over directions, is 0.0567. The longitudinal polar modes that screen most lie between 21 and 98 meV. One mean stands for them only roughly.", "Electrons, at a point near k = (0, 0.13, 0): the conductivity mass is 2.2, and α uses ⟨√m⟩² = 3.0. Summed over the polar modes, α is 1.53, and with a mean phonon of 59 meV the length √(ħ/2mω) is 4.6 Å. The polaron is bound by 92.7 meV, and its mass is 3.4. With the band's anisotropy, the coupling adds to the polaron's mass, to first order, as α = 2.17 would in a round band. By direction and band, the masses run from about 0.75 to 21 or more, so one mass stands for them only roughly. So heavy a carrier, with so short a length, may really be a small polaron, which this model doesn't describe. The band is no ellipsoid, and by a rough estimate its warping could change the polaron's mass by a tenth to a fifth.", "Holes, at the zone-boundary point k = (0.5, 0, 0): the conductivity mass is 2.2, and α uses ⟨√m⟩² = 2.4. Summed over the polar modes, α is 1.44, and with a mean phonon of 60 meV the length √(ħ/2mω) is 5.1 Å. That is only a few atomic spacings, so the model's values are rough. The polaron is bound by 88.0 meV, and its mass is 2.9. With the band's anisotropy, the coupling adds to the polaron's mass, to first order, as α = 1.62 would in a round band. By direction and band, the masses run from about 1.1 to 6.2 or more, so one mass stands for them only roughly.", "Each band within 0.12 eV of an edge is calculated out to 0.4 Å⁻¹ from it, and interpolated smoothly between the calculated directions. The conductivity mass is from the carriers' mean squared speed in those bands, by Boltzmann's weights. Their kT is set to two fifths of the phonons' energy, so that a parabolic band's current would be carried at that energy.", "For the coupling and the range of masses, a band is taken as a parabola in each direction, which understates α and the polaron's mass where it flattens further out. Where it doesn't reach the phonons' energy, the parabola is fitted where it comes nearest to that, and is rough. In the coupling, a split-off band counts by its Boltzmann factor at 300 K, or is left out if it's over 0.04 eV away and flat in some direction. A polaron's mass is the conductivity mass times the factor that Feynman's whole solution gives for the ellipsoid that best fits its band.", "With so narrow a calculated gap, ε∞ and a light band's mass can be far off, and the polarons' values with them."]}, "run_times": {"this_property": ["r²SCAN+rVV10 finite-difference Γ-point phonons with their ground state (10 atoms, 108 k-points): 57 s on 16 vCPUs (AMD EPYC).", "r²SCAN DFPT permittivity and Born charges with their ground state (10 atoms, 108 k-points, 108-point k-mesh for the density and further k-points of its own for the field's response): 18 s on 16 vCPUs (AMD EPYC).", "r²SCAN+rVV10 single point with band energies, 2 runs (10 atoms, 60 k-points): 7 s (bands at 105 k-points) and 9 s (bands at 197 k-points) on 16 vCPUs (AMD EPYC).", "r²SCAN+rVV10 single point with band energies (10 atoms, 60 k-points, bands at 1 k-point): 7 s on 4 vCPUs (AMD EPYC).", "Together these used 25 vCPU-minutes."]}}